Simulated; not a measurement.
{"formula": "FeCH3PO3·H2O", "space_group": "P2_1", "property": "refractive index and optical absorption", "method": {"name": "r²SCAN+rVV10 by independent particles, moved to HSE06's gap, without excitons, local fields, phonons or spin–orbit coupling", "program": "dft", "known_error": "We have no test on magnets, and in our tests on 54 other crystals with direct gaps over 1.2 eV, it missed the refractive index measured below the gap by 3% on average."}, "notes": ["The onsets share the error of HSE06's gap. In our tests on 44 magnetic insulators of 3d metals, HSE06 missed the measured gap, mostly an edge of absorption, by 0.7 eV on average, and was usually too wide.", "Coordinates of k are in the reciprocal axes of the conventional cell.", "The remaining notes are on the crystal's structure and ground state.", "Without a U, the gap in r²SCAN+rVV10 of a compound with moments on an open d shell can be several times too narrow.", "r²SCAN+rVV10 can choose the wrong magnetic order, or give one to a crystal that really has none."], "caution": "Some of these results are doubtful; see the notes after them.", "structure": {"cell": {"a": 5.662, "b": 4.751, "c": 8.596, "beta": 90.47}, "sites": [["Fe", "2a", 0.2458, 0, 0.4737], ["H", "2a", 0.0804, 0.4263, 0.9465], ["H", "2a", 0.0866, 0.3939, 0.2861], ["H", "2a", 0.2536, 0.1203, 0.9115], ["H", "2a", 0.3571, 0.4511, 0.2976], ["H", "2a", 0.3925, 0.444, 0.9623], ["C", "2a", 0.2458, 0.3485, 0.8986], ["P", "2a", 0.2614, 0.4364, 0.697], ["O", "2a", 0.0533, 0.287, 0.6106], ["O", "2a", 0.2401, 0.3025, 0.2835], ["O", "2a", 0.2543, 0.7526, 0.6782], ["O", "2a", 0.4868, 0.2978, 0.6288]], "relaxed_in": "r²SCAN+rVV10", "starting_structure": "a calculated one from the Materials Project"}, "values": {"refractive_index_at_long_wavelengths": 1.56, "electronic_permittivity": 2.45, "refractive_index_at_589_nm": 1.58, "refractive_index_at_589_nm_by_polarisation": {"nearly perpendicular to the ab plane": 1.56, "at 8° from a": 1.58, "along b": 1.59}, "birefringence_at_long_wavelengths": 0.033, "birefringence_at_589_nm": 0.035, "abbe_number": 72, "onset_of_direct_absorption_at_1_per_μm_eV": 4.13, "onset_above_band_gap_eV": 0.02, "onset_of_direct_absorption_at_10_per_μm_eV": 8.18, "direct_absorption_at_589_nm_per_μm": 0, "efficiency_of_an_ideal_solar_cell_0.5_μm_thick_by_direct_absorption_percent": 0.0}, "ground_state": {"method": "r²SCAN+rVV10", "program": "dft", "energy_above_hull_meV_per_atom": 44, "magnetic_order": "antiferromagnetic"}, "notes_on_the_results": {"notes": ["Every transition is moved up by 2.74 eV, which makes the least direct gap 4.12 eV, as in HSE06. That is also its band gap, to within 0.02 eV.", "The transition across r²SCAN+rVV10's least direct gap, at the zone-boundary point k = (0.5, 0.5, 0), is forbidden or nearly so: its Kane energy 2|p|²/m is under 0.01 eV. No transition at that point up to 3.0 eV higher has a mean Kane energy of 1 eV.", "Some polarisation reaches 1 per μm at 4.12 eV, but from 5.05 to 5.95 eV none does, and only at 6.05 eV do they all. The first polarisation lies along b and the last nearly perpendicular to the ab plane, 90° apart. In between, the strongest absorption falls back to 0.00 per μm, at 4.42 eV.", "Up to 11 eV, the mean ε₂, smoothed, has peaks of 0.28 at 6.4 eV, 0.33 at 7.6 eV, 0.96 at 9.0 eV and 1.6 at 10.5 eV.", "The shift exceeds the gap that it corrects, so the strength of the absorption near the edge is uncertain. Where that absorption is strong, the index is uncertain too, even at long wavelengths. In a magnet one shift for all transitions is crude, and those within an ion's own shell, which colour many such crystals, are missing. Local fields would lower the index and the absorption most for light polarised perpendicular to its layers. In our tests on four layered semiconductors, that index less the one within the layers was 0.2 to 0.6 too high, so a large birefringence may be half the real one, and a small one many times too small or of the wrong sign.", "A weaker band lies below the main absorption, and the onset at 1 per μm may be either's.", "The remaining notes are on the crystal's structure and ground state.", "The crystal's relaxation began in space group Pc with 24 atoms in the primitive cell, and didn't keep that symmetry."]}, "run_times": {"this_property": ["HSE06 single point with band energies (24 atoms, 32 k-points, bands at 8 k-points, spin-polarised): 95 s on 16 vCPUs (AMD EPYC).", "r²SCAN+rVV10 single point with independent-particle optics, 2 runs (24 atoms, 168 k-points, spin-polarised): 1.9 min (1 k-point for the optics, 40 empty bands) and 12 min (68 empty bands) on 16 vCPUs (AMD EPYC).", "Together these used 4.1 vCPU-hours."]}}